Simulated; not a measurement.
{"formula": "Cs5CoO2Te", "space_group": "P4/mmm", "property": "refractive index and optical absorption", "method": {"name": "r²SCAN+rVV10 by independent particles, moved to HSE06's gap, without excitons, local fields, phonons or spin–orbit coupling", "program": "dft", "known_error": "We have no test on magnets, and in our tests on 54 other crystals with direct gaps over 1.2 eV, it missed the refractive index measured below the gap by 3% on average."}, "notes": ["HSE06 can hold up moments and open a false gap in a compound that is really a metal, as many with one d electron or a mixed valence are.", "The onsets share the error of HSE06's gap. In our tests on 44 magnetic insulators of 3d metals, HSE06 missed the measured gap, mostly an edge of absorption, by 0.7 eV on average, and was usually too wide.", "The remaining notes are on the crystal's structure and ground state.", "Without a U, the gap in r²SCAN+rVV10 of a compound with moments on an open d shell can be several times too narrow.", "r²SCAN+rVV10 can choose the wrong magnetic order, or give one to a crystal that really has none."], "caution": "Some of these results are doubtful; see the notes after them.", "values": {"refractive_index_at_long_wavelengths": 1.93, "electronic_permittivity": 3.74, "refractive_index_at_589_nm": 2.28, "refractive_index_at_589_nm_by_polarisation": {"across c": 2.44, "along c": 2.0}, "birefringence_at_long_wavelengths": 0.066, "birefringence_at_589_nm": 0.439, "abbe_number": null, "onset_of_direct_absorption_at_1_per_μm_eV": 1.94, "onset_above_band_gap_eV": 0.03, "onset_of_direct_absorption_at_10_per_μm_eV": 2.08, "direct_absorption_at_589_nm_per_μm": 13, "efficiency_of_an_ideal_solar_cell_0.5_μm_thick_by_direct_absorption_percent": 16.4}, "structure": {"cell": {"a": 5.917, "c": 9.473}, "sites": [["Cs", "1a", 0, 0, 0], ["Cs", "4i", 0, 0.5, 0.2779], ["Co", "1b", 0, 0, 0.5], ["O", "2g", 0, 0, 0.317], ["Te", "1c", 0.5, 0.5, 0]], "relaxed_in": "r²SCAN+rVV10", "starting_structure": "a guess, made by putting other elements into another crystal's structure, and relaxing or resizing it with learned potentials"}, "ground_state": {"method": "r²SCAN+rVV10", "program": "dft", "energy_above_hull_meV_per_atom": 0, "magnetic_order": "antiferromagnetic"}, "notes_on_the_results": {"notes": ["Every transition is moved up by 1.34 eV, which makes the least direct gap 1.93 eV, as in HSE06. That is also its band gap, to within 0.02 eV.", "The transition across r²SCAN+rVV10's least direct gap is forbidden or nearly so: its Kane energy 2|p|²/m is under 0.01 eV. The first transition at that point whose mean Kane energy is 1 eV or more lies 2.23 eV higher.", "Some polarisation reaches 1 per μm at 1.93 eV, and at 2.13 eV all of them do, a spread of 0.20 eV. By axis, it is first reached at 1.93 eV across c and 2.13 eV along c.", "Up to 9 eV, the mean ε₂, smoothed by 0.1 eV, has 6 peaks, of which the lowest in energy and the most prominent are 1.8 at 2.1 eV, 2.9 at 4.3 eV, 4.8 at 6.0 eV and 2.6 at 8.4 eV.", "Light of 589 nm lies above the direct gap, so the index there is the real part of a complex one, which we haven't tested and which can change fast with the wavelength. The mean index doesn't rise from 656 nm to 486, where it is 2.20 and 1.90, so it has no Abbe number.", "Sunlight (AM1.5G) offers 16.7 mA/cm² above the band gap of 1.91 eV, of which a film 500 nm thick on a mirror, with no reflection at its front, absorbs 11.1. With only the radiative loss of a perfect absorber with that gap, a film's efficiency would be 16.4%. That is as uncertain as the absorption near the edge.", "The shift exceeds the gap that it corrects, so the strength of the absorption near the edge is uncertain. Where that absorption is strong, the index is uncertain too, even at long wavelengths. In a magnet one shift for all transitions is crude, and those within an ion's own shell, which colour many such crystals, are missing. If p, d or f levels of Te form a band edge, spin–orbit coupling mixes them, which can brighten a weak or forbidden transition, though not one that parity forbids, and can shrink the spread between polarisations."]}, "run_times": {"this_property": ["HSE06 single point with band energies (18 atoms, 16 k-points, bands at 3 k-points, spin-polarised): 76 s on 16 vCPUs (Intel Xeon).", "r²SCAN+rVV10 single point with independent-particle optics (18 atoms, 75 k-points, 212 bands, k·p interpolation between the k-points, spin-polarised): 1.8 min on 16 vCPUs (Intel Xeon).", "r²SCAN+rVV10 single point with independent-particle optics (18 atoms, 75 k-points, 1 k-point for the optics, 41 empty bands, spin-polarised): 22 s on 16 vCPUs (AMD EPYC).", "Together these used 54 vCPU-minutes."]}}